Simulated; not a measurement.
{"film": "amorphous Ga₂O₃", "defect": "none", "method": "Plane-wave PAW DFT in VASP 6.6.1, with the potentials In_d, Ga_d_GW, Zn, O and H, at 450 eV, in a periodic amorphous cell of about 72 metal atoms, made self-consistent at the one k-point (¼, ¼, ¼). Each run begins with a rough one in PBEsol, which in a charged cell gives a BRMIX warning, as it starts from neutral atoms. Every run is a single point at a structure that r²SCAN relaxed in our DFT code, in a cell that a learned potential had quenched. r²SCAN and LAK are meta-GGAs, and HSE06 is a screened hybrid. A shift is a core electron's binding energy, as XPS sees it, less its element's mean in the perfect cell. An initial-state shift has no hole, and is that of the depth of r²SCAN's 1s level, for the metals too. A shift with the hole comes from the cost in total energy of taking an electron from one atom's O 1s, In 3d, Ga 2p or Zn 2p shell and out of the cell, while the valence electrons relax, without spin, and the atoms and the other core electrons are held. That cost less the 1s level's depth is set against its mean over eight O, or two atoms of that metal, drawn at random from the perfect cell, and the difference is added to the initial-state shift. So a cell's drawn atoms of one element have the same mean shift in every method, and the methods' agreement on the metals is partly by construction. The crystals were relaxed in r²SCAN in VASP, and then run likewise. In, Ga and Zn count as bonded to O within 2.65, 2.35 and 2.5 Å, and to H within 2.45, 2.2 and 2.25, and H to O within 1.3.", "film's_making": "The film is modelled by 8 cubic, periodic and stoichiometric cells of 180 atoms, with no surface and no hydrogen of their own. A learned potential cooled each from a melt, at 10 K/ps from 1,900 to 700 K, at no pressure. r²SCAN relaxed the cells to zero pressure, though a cube keeps a shear stress of about 1 GPa, and aged them: it put a vacancy (neutral, and +2) or a proton at each O, or a hydride beside each metal atom, relaxed, undid that and relaxed again, and kept any form that was over 0.04 eV lower with no O–O or metal–metal bond. A wider search can still find lower ones. A sputtered or ALD film isn't made so, and its structure may differ.", "known_errors": "An initial-state shift can have the wrong sign beside a defect: in our first 450 or so defects, r²SCAN's hole added 0.4 to 1.0 eV at a hydroxyl, and took 0.3 to 1.0 eV from a metal with trapped electrons, 0.2 ± 0.1 from a hydride's metal and 0.1 ± 0.2 from an O beside a vacancy. Beside a charged defect that was alone, with no free carriers, the shifts would be roughly 0.2 eV higher for each positive charge and lower for each negative one, which can be 100% of them, and that isn't added. The few drawn atoms leave the zero of the shifts with a hole unsure by about 0.04 eV, or 8% of a shift of 0.5 eV. In five defects' cells, a cutoff of 600 eV or four k-points moved r²SCAN's shifts by at most 0.01 eV, or 2% of their mean size. Between gases, such shifts were within about 5% of those of PySCF with all electrons, though each metal had only two or three gases. No larger cell was tried, and no second code has repeated a film.", "lab_check": "Against hydroxyls' measured O 1s shifts in eight crystalline hydroxides and oxyhydroxides, r²SCAN's were 14% (0.16 eV) off on average, mostly too small, which passes our bar of 25%. LAK's and HSE06's were 12% off. In amorphous InGaZnO₄, ZnGa₂O₄ and ZnAl₂O₄, seven separations of O 1s from a metal's line, less the same in that metal's own oxide, were 92% (0.23 eV) off in r²SCAN, which misses that bar, though the sources themselves scatter by 0.1 to 0.3 eV. The shifts of metal–metal bonds in GaSe and InSe had the right sign and were 33% too small, but are too few for a test. No shift at a vacancy or a hydride was checked.", "series": "XPS shifts: perfect cells of amorphous Ga₂O₃", "cell": {"name": "cell 4", "atoms": "Ga72 O108", "side_Å": 12.82, "film's_density_g/cm³": 5.26}, "atoms": [{"line": "Ga 2p of atom 39", "neighbours": "O at 1.90, 1.93, 1.99, 2.04, 2.07 and 2.20 Å; nearest metal Ga at 2.80 Å", "initial-state_shift_in_r²SCAN_eV": -0.09, "shift_with_the_hole_eV": {"r²SCAN": -0.1, "LAK": -0.08, "HSE06": -0.1}}, {"line": "Ga 2p of atom 56", "neighbours": "O at 1.88, 1.91, 1.94, 1.95 and 2.06 Å; nearest metal Ga at 2.71 Å", "initial-state_shift_in_r²SCAN_eV": 0.11, "shift_with_the_hole_eV": {"r²SCAN": 0.12, "LAK": 0.09, "HSE06": 0.12}}, {"line": "O 1s of atom 75", "neighbours_(and_how_many_O_each_metal_has)": "Ga at 1.87 Å (4 O), Ga at 1.89 Å (5 O), Ga at 2.07 Å (6 O), Ga at 2.32 Å (5 O)", "initial-state_shift_in_r²SCAN_eV": 0.08, "shift_with_the_hole_eV": {"r²SCAN": -0.02, "LAK": -0.02, "HSE06": -0.02}}, {"line": "O 1s of atom 90", "neighbours_(and_how_many_O_each_metal_has)": "Ga at 1.83 Å (4 O), Ga at 1.88 Å (4 O), Ga at 2.01 Å (5 O)", "initial-state_shift_in_r²SCAN_eV": 0.38, "shift_with_the_hole_eV": {"r²SCAN": 0.37, "LAK": 0.38, "HSE06": 0.38}}, {"line": "O 1s of atom 110", "neighbours_(and_how_many_O_each_metal_has)": "Ga at 1.94 Å (5 O), Ga at 2.01 Å (5 O), Ga at 2.04 Å (6 O), Ga at 2.04 Å (5 O)", "initial-state_shift_in_r²SCAN_eV": -0.11, "shift_with_the_hole_eV": {"r²SCAN": -0.19, "LAK": -0.2, "HSE06": -0.19}}, {"line": "O 1s of atom 130", "neighbours_(and_how_many_O_each_metal_has)": "Ga at 1.84 Å (4 O), Ga at 1.87 Å (4 O), Ga at 2.01 Å (5 O)", "initial-state_shift_in_r²SCAN_eV": 0.14, "shift_with_the_hole_eV": {"r²SCAN": 0.15, "LAK": 0.15, "HSE06": 0.16}}, {"line": "O 1s of atom 134", "neighbours_(and_how_many_O_each_metal_has)": "Ga at 1.88 Å (5 O), Ga at 1.92 Å (5 O), Ga at 1.96 Å (5 O)", "initial-state_shift_in_r²SCAN_eV": -0.42, "shift_with_the_hole_eV": {"r²SCAN": -0.43, "LAK": -0.44, "HSE06": -0.45}}, {"line": "O 1s of atom 141", "neighbours_(and_how_many_O_each_metal_has)": "Ga at 1.84 Å (4 O), Ga at 1.84 Å (4 O), Ga at 2.00 Å (5 O)", "initial-state_shift_in_r²SCAN_eV": 0.03, "shift_with_the_hole_eV": {"r²SCAN": 0.13, "LAK": 0.13, "HSE06": 0.14}}, {"line": "O 1s of atom 154", "neighbours_(and_how_many_O_each_metal_has)": "Ga at 1.88 Å (5 O), Ga at 1.89 Å (5 O), Ga at 1.91 Å (5 O)", "initial-state_shift_in_r²SCAN_eV": -0.03, "shift_with_the_hole_eV": {"r²SCAN": 0.06, "LAK": 0.08, "HSE06": 0.05}}, {"line": "O 1s of atom 162", "neighbours_(and_how_many_O_each_metal_has)": "Ga at 1.86 Å (4 O), Ga at 1.87 Å (5 O), Ga at 1.93 Å (5 O)", "initial-state_shift_in_r²SCAN_eV": 0.1, "shift_with_the_hole_eV": {"r²SCAN": 0.11, "LAK": 0.11, "HSE06": 0.12}}], "initial-state_shifts_of_all_its_atoms_in_r²SCAN_eV": {"Ga": {"atoms": 72, "standard_deviation": 0.23, "least": -0.51, "most": 0.54, "mean_by_neighbours,_where_three_or_more_have_them": {"the 34 with 4 O": 0.03, "the 33 with 5 O": 0.02, "the 5 with 6 O": -0.3}}, "O": {"atoms": 108, "standard_deviation": 0.33, "least": -0.98, "most": 0.87, "mean_by_neighbours,_where_three_or_more_have_them": {"the 97 with Ga3": 0.0, "the 9 with Ga4": 0.12}}}, "mean_binding_energy_of_O_1s_less_a_metal_line's,_less_the_same_in_its_crystalline_oxide_eV": {"Ga 2p, against β-Ga₂O₃": {"r²SCAN": -0.12, "LAK": -0.14, "HSE06": -0.12}}, "mean_seconds_for_one_hole_on_16_vCPUs,_with_the_last_two_starting_from_r²SCAN's_orbitals": {"the start in PBEsol": 251, "r²SCAN": 343, "LAK": 337, "HSE06": 2574}, "run_times": ["r²SCAN ground state, with core levels and field gradients, in VASP (180 atoms): 483 s on 16 vCPUs (Intel Xeon).", "single points with a core hole in r²SCAN, then LAK, then HSE06, in VASP, 10 runs (180 atoms): 2,411 to 5,150 s each on 16 vCPUs (AMD EPYC, Intel Xeon).", "LAK ground state, with core levels and field gradients, in VASP (180 atoms): 801 s on 16 vCPUs (AMD EPYC).", "HSE06 ground state, with core levels and field gradients, in VASP (180 atoms): 4,097 s on 16 vCPUs (AMD EPYC)."]}